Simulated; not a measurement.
{"formula": "Na3CeF8", "space_group": "Pm-3m", "property": "orbital make-up of the electronic states", "method": {"name": "r²SCAN, with Löwdin's projections of the states", "program": "our DFT code", "known_error": "In our tests on 61 crystals, our DFT code and VASP agreed within 0.05 eV on a centre and 1 point on a share nine times in ten, but another choice of orbitals often changes a share by 10 to 60% of itself, and typically moves a centre by 0.1 eV, or by 0.3 for an early metal's d and 0.7 for a metal's p."}, "notes": ["Our DFT code projects the states on free atoms' orbitals, made orthogonal by Löwdin's method, and our own script averages over energy, so counts and shares are approximate.", "A shell's centre is the mean energy of the middle 80% of its filled states, over all its element's atoms, and its marks are the means around their 10% and 90% points. Its count includes its share of the bonds, so a formally empty shell has one too.", "What a shell has below the lowest energy that is counted, as in the 2s bands of N, O and F, is left out, so its count can be short.", "Energies are from the Fermi level, and states are counted down to −12 eV. A shell may have gaps between its marks, so its centre is a mean and needn't be a level. Weight in a distant band can pull a mark far out, and the centre too.", "Densities of states are of both spins, and are converged to about 5%, except beside narrow peaks and in dips. Those at the Fermi level are averaged over about 0.1 eV, so beside a steep edge they take in its tail.", "Most metals' empty p shells aren't projected on, so their neighbours' counts and shares take in part of that weight.", "The d shell of Ce is wide enough to take in part of the neighbours' states, so its weight in the filled states and at the Fermi level can be too high.", "These states are calculated without spin–orbit coupling, which would split Ce 4f.", "The remaining notes are on the crystal's structure and ground state.", "r²SCAN leaves the 4f electron of trivalent Ce at the Fermi level, which can make an insulator a metal. A partly filled 4f shell has several states in r²SCAN, and a calculation can end in one that is up to 0.1 eV per atom above the lowest.", "Without a U, r²SCAN can turn an insulating oxide or halide with moments into a metal.", "r²SCAN can give a metal moments that are too large, or that the real one lacks, and can choose the wrong order."], "caution": "The crystal's structure or ground state is in some doubt; see the notes after the results.", "values": {"filled_shells": {"Ce 5d": {"electrons_per_atom": 1.1, "centre_eV": -2.31, "lower_mark_eV": -2.7, "upper_mark_eV": -1.8}, "Ce 4f": {"electrons_per_atom": 0.8, "centre_eV": -1.13, "lower_mark_eV": -2.0, "upper_mark_eV": -0.4}, "F 2p": {"electrons_per_atom": 5.5, "centre_eV": -1.25, "lower_mark_eV": -2.4, "upper_mark_eV": -0.3}}, "states_at_the_fermi_level_per_eV_per_atom": 0.63, "mean_states_per_eV_per_atom_in_ranges_from_the_fermi_level": {"−1.5 to 0 eV": 1.57, "−0.3 to 0 eV": 0.97, "0 to 0.3 eV": 0.28, "0 to 1.5 eV": 0.056}, "shares_at_the_fermi_level_percent": {"F 2p": 99}, "states_at_the_fermi_level_per_eV_per_atom_of_its_element": {"Ce 5d": 0.005, "Ce 4f": 0.013, "F 2p": 0.94}}, "structure": {"cell": {"a": 5.439}, "sites": [["Na", "3c", 0, 0.5, 0.5], ["Ce", "1a", 0, 0, 0], ["F", "8g", 0.2399, 0.2399, 0.2399]], "relaxed_in": "r²SCAN", "starting_structure": "a calculated one from the Alexandria database"}, "ground_state": {"method": "r²SCAN", "program": "our DFT code", "energy_above_hull_meV_per_atom": 50, "magnetic_order": "ferromagnetic", "kind_of_order_is_decided_in_this_method": false}, "notes_on_the_results": {"notes": ["Within 1.5 eV of the Fermi level the density of states, per eV and atom and averaged over about 0.1 eV, is highest (2.35) at −0.50 eV. It stays above half of that from −1.48 to −0.23 eV. Within 1.5 eV of the Fermi level it is lowest (0.000) at the upper end of that range.", "The remaining notes are on the crystal's structure and ground state.", "The magnetic order is undecided, since a rougher run with opposed spins, which are slight within the atomic spheres, ended near or below parallel spins and wasn't followed up.", "The ground state's Fermi level lies about 0.2 eV below a gap of about 2.9 eV, with 1 hole between them for every 12 atoms."]}, "run_times": {"this_property": ["Our DFT code, r²SCAN single point with density of states (12 atoms, 7×7×7 k-mesh, 12×12×12 k-mesh for the density of states, spin-polarised): 23 s on 16 vCPUs (Intel Xeon)."]}}